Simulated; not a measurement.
{"fragment": "SiHF3", "formula": "SiHF3", "face": "CsCl-type RuSi(110)", "about": "Part of a network of reactions for the thermal atomic layer deposition of RuSi on itself. The slab was cut from the crystal at rev-vdW-DF2's lattice (a = 2.931 Å), and is 6.3 Å thick, with its lowest 50% of atoms held and Ru and Si outermost. In rev-vdW-DF2 it had the lowest surface energy of 8 endings of 5 low-index faces that aren't polar, each in its smallest cell, at chemical potentials midway between those of the film's equilibria with its two neighbouring solids. In rev-vdW-DF2's tests of this slab with Cl, CO and an adatom, a finer k-mesh than the energies' moved an energy of adsorption by up to 0.03 eV (1.5%), a wider cell (where the site was the same) by 0.02 eV (1.1%), and more held layers by 0.04 eV (2.2%), where the percentages are of those energies' mean size. The film is taken to be this form of the crystal, though it may grow in another, or be amorphous.", "method": "Plane-wave PAW DFT. rev-vdW-DF2 made the structures and vibrations, from starts that learned potentials proposed, and r²SCAN+rVV10, optB88-vdW and RPBE are single points on those structures. optB88-vdW is close kin to rev-vdW-DF2, so their agreement shows little, and RPBE has no dispersion, so it binds large fragments too weakly. A star marks what is adsorbed. Each fragment is alone in its cell on a clean face, where a film that grows is crowded and rough. Energies are electronic, with no zero-point energy unless they say so. The slab is Ru32Si32, with its lowest 32 atoms held, in a cell of 0.97 nm² by 25 Å, with a dipole correction. Its k-mesh is 2×2 shifted for structures and 3×3 for energies, which are extrapolated from a Gaussian smearing of 0.2 eV. Each energy had a search for lower electronic states. rev-vdW-DF2's also tested for a magnet, and the other methods have spin only where it found one. Free molecules and solids were relaxed in rev-vdW-DF2 too, in cells and meshes of their own, and each method has one cutoff for them and the slab. Atoms count as bonded within 1.22 times the sum of their covalent radii plus 0.1 Å, and hollows of different stacking aren't told apart. Wavenumbers are with the slab held still, so by the reduced mass the stretch of a bond to one of its atoms is too low, by up to about half where that atom is much the lighter.", "search": "The learned potential PET-MAD relaxed 112 starts, which were made by bringing the free molecule down onto the face, so a form that lies behind a barrier isn't among them. It then tried 64 changes to the lowest. Another learned potential relaxed 144 more starts. DFT relaxed 5 of the proposed structures.", "known_errors": ["Against 9 binding energies of H, O and small molecules on Ru, Rh and Ir, derived from measurements, the mean absolute error was 0.33 eV (29% of the mean size) in rev-vdW-DF2, 0.49 (43%) in r²SCAN+rVV10, 0.33 (29%) in optB88-vdW and 0.29 (25%) in RPBE. In rev-vdW-DF2, all of them were too strong. RPBE's error is mostly that of NH₃ and two alkanes, which it binds too weakly or not at all. In rev-vdW-DF2, 7 differences between them of over 0.2 eV (0.61 on average) were 25% off, and 100% had the right sign. So rev-vdW-DF2 missed our pass mark (0.2 eV and 25%, with differences under 50% off and 85% right in sign). Trends between faces are barely tested. No measured case had a halogen, a precursor or a large ligand, or was on Mo or a compound.", "A random 75 early fragments were searched again, about three times as hard and from another seed. In rev-vdW-DF2 that found a state over 0.1 eV lower (3% of a mean formation energy) in 6 of them, by at most 0.8 eV. The larger ones among them had had about 50 to 65 starts on PET-MAD, where later ones have 112."], "first_starts_that_became_something_else_on_PET-MAD": {"SiF3* + H*": 56}, "adsorption_energy_eV": {"reaction": "SiHF3(g) → SiHF3*", "rev-vdW-DF2": -0.2, "r²SCAN+rVV10": -0.26, "optB88-vdW": -0.27, "RPBE": 0.1, "range": "0.37 eV, 178% of their mean size (0.07 eV without RPBE)", "signs": "differ, but only by RPBE's"}, "formation_energy_eV": {"reaction": "3 HF(g) + SiH4(g) → SiHF3* + 3 H2(g)", "rev-vdW-DF2": -4.11, "r²SCAN+rVV10": -4.42, "optB88-vdW": -4.34, "RPBE": -3.42, "range": "1.00 eV, 25% of their mean size (0.31 eV without RPBE)", "signs": "agree"}, "desorption": {"about": "Whole, by detailed balance with an ideal gas, assuming that every collision sticks with no barrier, on 15 sites a nm². It may react sooner. The adsorbate's atoms vibrate harmonically on a rigid slab, with imaginary modes and those under 50 cm⁻¹ raised to that, which understates the entropy of what is loosely bound.", "°C": [200, 300, 400], "rev-vdW-DF2_zero_point_change_on_adsorbing_eV": 0.02, "free_energy_of_adsorption_at_10_Pa_eV": {"rev-vdW-DF2": [0.9, 1.11, 1.32], "r²SCAN+rVV10": [0.83, 1.05, 1.26], "optB88-vdW": [0.83, 1.04, 1.25]}, "log10_rate_constant_per_s": {"rev-vdW-DF2": [13.5, 13.7, 13.8], "r²SCAN+rVV10": [12.8, 13.1, 13.3], "optB88-vdW": [12.8, 13.1, 13.2], "range": [0.7, 0.6, 0.6]}, "unbound_at_this_structure_or_too_weakly_bound_for_a_rate_in": ["RPBE"]}, "in_rev-vdW-DF2": {"bonded": "no bond to the slab", "bonds_to_the_slab_Å": "none, and the nearest contact is 3.41 Å", "own_bonds_Å": {"F1–Si2": 1.58, "Si2–H3": 1.47, "Si2–F4": 1.59, "Si2–F5": 1.59}, "bader_charge_e": -0.05, "bader_charges_e": {"F1": -0.84, "Si2": 3.15, "H3": -0.64, "F4": -0.86, "F5": -0.86}, "work_function_eV": {"clean": 5.14, "with_it": 5.2}, "largest_move_of_a_slab_atom_Å": 0.02, "wavenumbers_cm-1": "14 16 24 34 37 46 285 291 396 801 803 810 934 951 2289", "structure_Å": "F1 0.00 0.00 5.40; Si2 -0.15 0.10 3.83; H3 -1.32 0.91 3.47; F4 1.19 0.74 3.25; F5 -0.27 -1.38 3.26"}, "doubts": ["Some of these results are doubtful; see the notes after them."], "notes_on_the_results": {"doubts": ["It has a pose 0.67 eV lower in rev-vdW-DF2 that counts as broken, though its Si–H distance is only 1.97 Å, so its energy depends on where a bond is taken to end.", "In DFT 1 of its 5 starts didn't stay whole, and the lowest of those became SiF3* + H*, so this minimum may be a high and short-lived one, whose energy is no guide to how strongly the face binds it."]}, "run_times": ["a search for a fragment's poses with the learned potential PET-MAD (69 atoms): 510 s on 16 vCPUs (Intel Xeon).", "relaxations with a learned potential, and not DFT (69 atoms): 14 s on one shared H100.", "rev-vdW-DF2 relaxation of a slab, 6 runs (64 to 69 atoms): 22 to 146 s each on 16 vCPUs (AMD EPYC, Intel Xeon).", "rev-vdW-DF2 single point on a slab, with a search for lower electronic states, 3 runs (64 to 69 atoms): 13 to 551 s each on 16 vCPUs (AMD EPYC, Intel Xeon).", "r²SCAN+rVV10 single point on a slab, with a search for lower electronic states, 2 runs (64 to 69 atoms): 79 to 97 s each on 16 vCPUs (AMD EPYC).", "optB88-vdW single point on a slab, with a search for lower electronic states, 2 runs (64 to 69 atoms): 22 to 44 s each on 16 vCPUs (AMD EPYC, Intel Xeon).", "RPBE single point on a slab, with a search for lower electronic states, 2 runs (64 to 69 atoms): 19 to 27 s each on 16 vCPUs (AMD EPYC).", "rev-vdW-DF2 force constants of an adsorbate by finite differences in the DFT code (69 atoms): 685 s on 16 vCPUs (Intel Xeon)."]}